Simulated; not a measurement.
{"formula": "AlN", "space_group": "P6_3mc", "property": "the optical frequencies, with the atoms that move in each", "method": {"name": "lattice dynamics at Γ, starting from the crystal as relaxed in B3LYP", "program": "our DFT code", "run_in": "B3LYP", "as_run": ["Our DFT code calculated the vibrations at Γ by perturbation theory in B3LYP, for the relaxed crystal."], "in_general": "The harmonic frequencies at the zone centre of the primitive cell are calculated in the ground state's own method and magnetic order, for a metal or an insulator. They leave out the longitudinal shift, anharmonicity and the rest of the zone, so they can't show that a crystal is stable. Against 15 or more crystals' measurements, r²SCAN's and HSE06's highest frequency was typically 2 or 3% off, more if soft. Our DFT code gives the force constants, or VASP the forces on displaced atoms, from which our own scripts take them. The scripts impose the crystal's symmetry and the acoustic sum rule, and find the modes."}, "notes": ["Our DFT code calculated the vibrations at Γ by perturbation theory in B3LYP, for the relaxed crystal."], "structure": {"cell": {"a": 3.116, "c": 5.001}, "sites": [["Al", "2b", "1/3", "2/3", 0], ["N", "2b", "1/3", "2/3", 0.3812]], "relaxed_in": "B3LYP", "starting_structure": "a measured one from the Crystallography Open Database"}, "values": {"lowest_optical_vibration_at_Γ_in_cm⁻¹": 254, "highest_vibration_at_Γ_without_the_longitudinal_shift_in_cm⁻¹": 744}, "notes_on_the_results": {"notes": ["Optical vibrations at Γ in cm⁻¹, each with the element that has the largest share of its kinetic energy: 254 (×2, 72% Al), 557 (99% Al), 609 (66% N), 647 (×2, 72% N), 663 (×2, 66% N), 744 (99% N). In a polar crystal these are the transverse frequencies.", "Each element's frequency in cm⁻¹, if one of its atoms moved in every primitive cell, all in step, with the other atoms held, as a root mean square over sites and directions: Al 422 and N 580. That leaves out the forces between an atom and its own copies, the nearest 3.1 Å away, so an atom that moved alone could be far faster. The root mean square of all the frequencies at Γ, with the three acoustic ones as zero, is 507 cm⁻¹."]}, "run_times": {"this_calculation": ["Our DFT code, B3LYP DFPT Γ-point phonons with their ground state (4 atoms, 320 k-points): 39 s on 16 vCPUs (Intel Xeon)."]}}